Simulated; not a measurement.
{"formula": "Co7Pt", "space_group": "Fm-3m", "property": "magnetocrystalline anisotropy and orbital moments", "method": {"name": "r²SCAN with spin–orbit coupling, by second variation with a local stand-in for r²SCAN's exchange–correlation kernel in the spins' response", "program": "dft", "known_error": "We haven't tested its orbital moments against measurements."}, "notes": ["Orbital moments are means over a site's atoms, within atomic spheres, in second variation, and positive where parallel to the atom's spin.", "The finest k-mesh has 432 points, with 62 empty bands and a smearing of 0.1 eV.", "An element's sites are numbered as they come in the structure.", "The remaining notes are on the crystal's structure and ground state.", "r²SCAN puts the magnetic metals Cr, Fe and Co too low in energy beside many of their compounds, so one that has been made can seem unstable, most of all where that element is among its competing phases.", "r²SCAN can give a metal moments that are too large, or that the real one lacks, and can choose the wrong order."], "values": {"anisotropy_constant_MJ_per_m3": null, "spin_magnetisation_T": 1.73, "orbital_moments_μB": {"spins along a": {"Co1": 0.072, "Co2": 0.073, "Pt": 0.071}}}, "structure": {"cell": {"a": 7.182}, "sites": [["Co", "4a", 0, 0, 0], ["Co", "24d", 0, 0.25, 0.25], ["Pt", "4b", 0.5, 0.5, 0.5]], "relaxed_in": "r²SCAN", "starting_structure": "a calculated one from the Alexandria database"}, "ground_state": {"method": "r²SCAN", "program": "dft", "energy_above_hull_meV_per_atom": 49, "magnetic_order": "ferromagnetic"}, "notes_on_the_results": {"notes": ["Spin–orbit coupling is added to the collinear state by second variation. In r²SCAN the spin moments within atomic spheres are Co1 1.96, Co2 2.04, Pt 0.35 μB.", "The crystal and its order are cubic, so to second order in the coupling no direction is favoured. The fourth-order constant that is left isn't calculated. In a metal it is usually some hundredths of a MJ/m³, but can be much more where an atom has a large orbital moment."]}, "run_times": {"this_property": ["r²SCAN single point with force-theorem magnetic anisotropy (8 atoms, 432 k-points, spin-polarised): 34 s on 4 vCPUs (AMD EPYC)."]}}